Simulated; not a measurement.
{"material": "amorphous Ta₀.₉La₀.₁O₂.₄ on GaN", "family": "amorphous insulators on GaN and silicon carbide", "design": {"channel": "GaN", "host": "Ta", "guest": "La", "share": 0.1, "nitrogen": 0}, "what": "one periodic stack of amorphous Ta₀.₉La₀.₁O₂.₄ and GaN(0001), with two interfaces", "formula": "Ga120La3Ta27H18N120O81", "method": "Quenched from the melt with the learned potential PET-MAD, and partly relaxed in r²SCAN with the channel's inner planes held. The barriers use this stack's line-up, HSE06 edges for the channel, and dielectric-dependent PBE0 edges for the vibrating glass. The channel is two mirrored halves, whose backs are capped with hydrogen and face each other across a gap.", "check_against_measurements": {"summary": "Barriers for holes were compared with 18 photoemission values from three groups, mostly of simple oxides on GaN. A change of insulator within one group's values was 0.63 eV off, against 1.03 eV for predicting no change, but among the metal oxides alone it was hardly better than predicting no change. Barriers for electrons failed the same check (1.6 eV off, no better than no change), and oxynitrides, the interface's own dipole and the other properties are unchecked.", "properties": {"barrier for holes": {"bar": "missed, with an error in a change of 0.63 eV, where 0.5 was allowed and predicting no change gives 1.03", "least_change_taken_as_resolved": "0.65 eV"}}, "failed": {"barrier for electrons": "an error in a change of 1.63 eV, against a bar of 0.50 and 1.60 for predicting no change"}}, "known_limit": "Against 12 measured cases on GaN and SiC, ten of this method's conduction edges were within about 0.8 eV, as often high as low. MgO's was about 3 eV too low, and that of an oxide of Al and Ti 1.5 eV too high. So a change in the barrier for electrons between insulators was no better than predicting none.", "caveats": ["By our own rule, a cell is partly crystallised if its cations' strongest Bragg peak is over half a perfect crystal's. Glassy ones have 0.15 to 0.4 of it, and some lie between.", "The hybrid's gaps of these glasses can miss those of real films by about 2 eV either way. Silica's is 9.9 eV against a measured 8.9 (Afanas'ev and Stesmans, 2000), and MgO's barriers on GaN are 2.3 eV for holes and 0.1 for electrons, against a measured 1.2 and 2.8 (Supardan and colleagues, 2019)."], "against_photoemission": "This very pair wasn't compared. In the check's Ta₂O₅ on GaN, the insulator's conduction edge over the channel's valence edge is 0.78 eV above one group's measured value, and the barrier for holes is 0.44 eV above one group's measured value. This design may miss by another amount.", "quench_ps": 13.8, "partly_crystallised": false, "strongest_bragg_peak_of_the_cations": 0.219, "barriers_ev": {"electrons": 0.902, "holes": 1.518}, "r2scan_gap_at_one_k_point_ev": 2.303, "largest_force_left_ev_angstrom": 0.051, "structure_from_learned_potential": {"lattice_angstrom": [[9.567, 5.524, 0.0], [-9.567, 5.524, 0.0], [0.0, 0.0, 47.396]], "sites_fractional": [["Ga", 0.9974, 0.504, 0.5911], ["Ga", 0.1669, 0.8343, 0.5923], ["Ga", 0.0004, 0.0036, 0.5934], ["Ga", 0.1667, 0.3342, 0.5924], ["Ga", 0.3278, 0.6653, 0.5917], ["Ga", 0.3322, 0.1649, 0.592], ["Ga", 0.4969, 0.5049, 0.5924], ["Ga", 0.661, 0.835, 0.5934], ["Ga", 0.4942, 0.9972, 0.5883], ["Ga", 0.667, 0.3365, 0.5925], ["Ga", 0.8318, 0.6709, 0.5901], ["Ga", 0.8281, 0.1666, 0.5943], ["N", 0.1639, 0.668, 0.5775], ["N", 0.3293, 0.9999, 0.577], ["N", 0.1666, 0.1685, 0.5784], ["N", 0.3292, 0.4997, 0.5777], ["N", 0.495, 0.8293, 0.5776], ["N", 0.4989, 0.3364, 0.5799], ["N", 0.6641, 0.671, 0.5788], ["N", 0.8313, 0.0014, 0.58], ["N", 0.6647, 0.1686, 0.5785], ["N", 0.8307, 0.5024, 0.5773], ["N", 0.0011, 0.8378, 0.5791], ["N", 0.9964, 0.3327, 0.5805], ["Ga", 0.1667, 0.6672, 0.537], ["Ga", 0.3321, 0.9998, 0.5366], ["Ga", 0.1667, 0.1669, 0.5375], ["Ga", 0.3326, 0.4998, 0.5372], ["Ga", 0.4994, 0.8318, 0.5369], ["Ga", 0.4999, 0.3338, 0.538], ["Ga", 0.6658, 0.6674, 0.5374], ["Ga", 0.8331, 0.0002, 0.5383], ["Ga", 0.6675, 0.1678, 0.5373], ["Ga", 0.833, 0.5001, 0.5368], ["Ga", 0.001, 0.8346, 0.5376], ["Ga", 0.9995, 0.3329, 0.5381], ["N", 0.0, 0.5, 0.5237], ["N", 0.1667, 0.8333, 0.5237], ["N", 0.0, 0.0, 0.5237], ["N", 0.1667, 0.3333, 0.5237], ["N", 0.3333, 0.6667, 0.5237], ["N", 0.3333, 0.1667, 0.5237], ["N", 0.5, 0.5, 0.5237], ["N", 0.6667, 0.8333, 0.5237], ["N", 0.5, 0.0, 0.5237], ["N", 0.6667, 0.3333, 0.5237], ["N", 0.8333, 0.6667, 0.5237], ["N", 0.8333, 0.1667, 0.5237], ["Ga", 0.0, 0.5, 0.4824], ["Ga", 0.1667, 0.8333, 0.4824], ["Ga", 0.0, 0.0, 0.4824], ["Ga", 0.1667, 0.3333, 0.4824], ["Ga", 0.3333, 0.6667, 0.4824], ["Ga", 0.3333, 0.1667, 0.4824], ["Ga", 0.5, 0.5, 0.4824], ["Ga", 0.6667, 0.8333, 0.4824], ["Ga", 0.5, 0.0, 0.4824], ["Ga", 0.6667, 0.3333, 0.4824], ["Ga", 0.8333, 0.6667, 0.4824], ["Ga", 0.8333, 0.1667, 0.4824], ["N", 0.1667, 0.6667, 0.4689], ["N", 0.3333, 1.0, 0.4689], ["N", 0.1667, 0.1667, 0.4689], ["N", 0.3333, 0.5, 0.4689], ["N", 0.5, 0.8333, 0.4689], ["N", 0.5, 0.3333, 0.4689], ["N", 0.6667, 0.6667, 0.4689], ["N", 0.8333, 1.0, 0.4689], ["N", 0.6667, 0.1667, 0.4689], ["N", 0.8333, 0.5, 0.4689], ["N", 0.0, 0.8333, 0.4689], ["N", 1.0, 0.3333, 0.4689], ["Ga", 0.1667, 0.6667, 0.4276], ["Ga", 0.3333, 1.0, 0.4276], ["Ga", 0.1667, 0.1667, 0.4276], ["Ga", 0.3333, 0.5, 0.4276], ["Ga", 0.5, 0.8333, 0.4276], ["Ga", 0.5, 0.3333, 0.4276], ["Ga", 0.6667, 0.6667, 0.4276], ["Ga", 0.8333, 1.0, 0.4276], ["Ga", 0.6667, 0.1667, 0.4276], ["Ga", 0.8333, 0.5, 0.4276], ["Ga", 0.0, 0.8333, 0.4276], ["Ga", 1.0, 0.3333, 0.4276], ["N", 0.0, 0.5, 0.4141], ["N", 0.1667, 0.8333, 0.4141], ["N", 0.0, 0.0, 0.4141], ["N", 0.1667, 0.3333, 0.4141], ["N", 0.3333, 0.6667, 0.4141], ["N", 0.3333, 0.1667, 0.4141], ["N", 0.5, 0.5, 0.4141], ["N", 0.6667, 0.8333, 0.4141], ["N", 0.5, 0.0, 0.4141], ["N", 0.6667, 0.3333, 0.4141], ["N", 0.8333, 0.6667, 0.4141], ["N", 0.8333, 0.1667, 0.4141], ["Ga", 0.0, 0.5, 0.3728], ["Ga", 0.1667, 0.8333, 0.3728], ["Ga", 0.0, 0.0, 0.3728], ["Ga", 0.1667, 0.3333, 0.3728], ["Ga", 0.3333, 0.6667, 0.3728], ["Ga", 0.3333, 0.1667, 0.3728], ["Ga", 0.5, 0.5, 0.3728], ["Ga", 0.6667, 0.8333, 0.3728], ["Ga", 0.5, 0.0, 0.3728], ["Ga", 0.6667, 0.3333, 0.3728], ["Ga", 0.8333, 0.6667, 0.3728], ["Ga", 0.8333, 0.1667, 0.3728], ["N", 0.1667, 0.6667, 0.3593], ["N", 0.3333, 1.0, 0.3593], ["N", 0.1667, 0.1667, 0.3593], ["N", 0.3333, 0.5, 0.3593], ["N", 0.5, 0.8333, 0.3593], ["N", 0.5, 0.3333, 0.3593], ["N", 0.6667, 0.6667, 0.3593], ["N", 0.8333, 1.0, 0.3593], ["N", 0.6667, 0.1667, 0.3593], ["N", 0.8333, 0.5, 0.3593], ["N", 0.0, 0.8333, 0.3593], ["N", 1.0, 0.3333, 0.3593], ["H", 0.3333, 1.0, 0.3378], ["H", 0.1667, 0.1667, 0.3378], ["H", 0.3333, 0.5, 0.3378], ["H", 0.5, 0.8333, 0.3378], ["H", 0.6667, 0.6667, 0.3378], ["H", 0.6667, 0.1667, 0.3378], ["H", 0.8333, 0.5, 0.3378], ["H", 0.0, 0.8333, 0.3378], ["H", 1.0, 0.3333, 0.3378], ["Ga", 0.9989, 0.4996, 0.0002], ["Ga", 0.1684, 0.8355, 0.0015], ["Ga", 0.0002, 0.003, 0.0005], ["Ga", 0.1706, 0.3354, 0.0015], ["Ga", 0.3325, 0.6678, 0.001], ["Ga", 0.3397, 0.169, 0.9998], ["Ga", 0.5051, 0.501, 0.002], ["Ga", 0.6648, 0.833, 0.0003], ["Ga", 0.5005, 0.0017, 0.0004], ["Ga", 0.6695, 0.3366, 0.9999], ["Ga", 0.8332, 0.6695, 0.9991], ["Ga", 0.8363, 0.169, 0.9999], ["N", 0.1646, 0.6662, 0.014], ["N", 0.3349, 0.0012, 0.0144], ["N", 0.171, 0.1674, 0.0135], ["N", 0.3368, 0.5029, 0.0133], ["N", 0.5, 0.8349, 0.0137], ["N", 0.5035, 0.3343, 0.0145], ["N", 0.6701, 0.671, 0.0146], ["N", 0.8317, 0.0001, 0.0133], ["N", 0.6687, 0.1674, 0.0131], ["N", 0.8334, 0.5043, 0.0134], ["N", 0.0004, 0.8355, 0.013], ["N", 0.0029, 0.3346, 0.0142], ["Ga", 0.166, 0.6663, 0.0549], ["Ga", 0.3338, 0.0005, 0.055], ["Ga", 0.1678, 0.1665, 0.0547], ["Ga", 0.334, 0.5005, 0.0549], ["Ga", 0.5004, 0.8339, 0.0548], ["Ga", 0.5006, 0.333, 0.0551], ["Ga", 0.6679, 0.6677, 0.0551], ["Ga", 0.8329, 1.0, 0.0546], ["Ga", 0.667, 0.1668, 0.0545], ["Ga", 0.8331, 0.5008, 0.0545], ["Ga", 0.9996, 0.8332, 0.0545], ["Ga", 0.0001, 0.3335, 0.0549], ["N", 0.0, 0.5, 0.0683], ["N", 0.1667, 0.8333, 0.0683], ["N", 0.0, 0.0, 0.0683], ["N", 0.1667, 0.3333, 0.0683], ["N", 0.3333, 0.6667, 0.0683], ["N", 0.3333, 0.1667, 0.0683], ["N", 0.5, 0.5, 0.0683], ["N", 0.6667, 0.8333, 0.0683], ["N", 0.5, 0.0, 0.0683], ["N", 0.6667, 0.3333, 0.0683], ["N", 0.8333, 0.6667, 0.0683], ["N", 0.8333, 0.1667, 0.0683], ["Ga", 0.0, 0.5, 0.1096], ["Ga", 0.1667, 0.8333, 0.1096], ["Ga", 0.0, 0.0, 0.1096], ["Ga", 0.1667, 0.3333, 0.1096], ["Ga", 0.3333, 0.6667, 0.1096], ["Ga", 0.3333, 0.1667, 0.1096], ["Ga", 0.5, 0.5, 0.1096], ["Ga", 0.6667, 0.8333, 0.1096], ["Ga", 0.5, 0.0, 0.1096], ["Ga", 0.6667, 0.3333, 0.1096], ["Ga", 0.8333, 0.6667, 0.1096], ["Ga", 0.8333, 0.1667, 0.1096], ["N", 0.1667, 0.6667, 0.1231], ["N", 0.3333, 1.0, 0.1231], ["N", 0.1667, 0.1667, 0.1231], ["N", 0.3333, 0.5, 0.1231], ["N", 0.5, 0.8333, 0.1231], ["N", 0.5, 0.3333, 0.1231], ["N", 0.6667, 0.6667, 0.1231], ["N", 0.8333, 1.0, 0.1231], ["N", 0.6667, 0.1667, 0.1231], ["N", 0.8333, 0.5, 0.1231], ["N", 0.0, 0.8333, 0.1231], ["N", 1.0, 0.3333, 0.1231], ["Ga", 0.1667, 0.6667, 0.1644], ["Ga", 0.3333, 1.0, 0.1644], ["Ga", 0.1667, 0.1667, 0.1644], ["Ga", 0.3333, 0.5, 0.1644], ["Ga", 0.5, 0.8333, 0.1644], ["Ga", 0.5, 0.3333, 0.1644], ["Ga", 0.6667, 0.6667, 0.1644], ["Ga", 0.8333, 1.0, 0.1644], ["Ga", 0.6667, 0.1667, 0.1644], ["Ga", 0.8333, 0.5, 0.1644], ["Ga", 0.0, 0.8333, 0.1644], ["Ga", 1.0, 0.3333, 0.1644], ["N", 0.0, 0.5, 0.1779], ["N", 0.1667, 0.8333, 0.1779], ["N", 0.0, 0.0, 0.1779], ["N", 0.1667, 0.3333, 0.1779], ["N", 0.3333, 0.6667, 0.1779], ["N", 0.3333, 0.1667, 0.1779], ["N", 0.5, 0.5, 0.1779], ["N", 0.6667, 0.8333, 0.1779], ["N", 0.5, 0.0, 0.1779], ["N", 0.6667, 0.3333, 0.1779], ["N", 0.8333, 0.6667, 0.1779], ["N", 0.8333, 0.1667, 0.1779], ["Ga", 0.0, 0.5, 0.2192], ["Ga", 0.1667, 0.8333, 0.2192], ["Ga", 0.0, 0.0, 0.2192], ["Ga", 0.1667, 0.3333, 0.2192], ["Ga", 0.3333, 0.6667, 0.2192], ["Ga", 0.3333, 0.1667, 0.2192], ["Ga", 0.5, 0.5, 0.2192], ["Ga", 0.6667, 0.8333, 0.2192], ["Ga", 0.5, 0.0, 0.2192], ["Ga", 0.6667, 0.3333, 0.2192], ["Ga", 0.8333, 0.6667, 0.2192], ["Ga", 0.8333, 0.1667, 0.2192], ["N", 0.1667, 0.6667, 0.2327], ["N", 0.3333, 1.0, 0.2327], ["N", 0.1667, 0.1667, 0.2327], ["N", 0.3333, 0.5, 0.2327], ["N", 0.5, 0.8333, 0.2327], ["N", 0.5, 0.3333, 0.2327], ["N", 0.6667, 0.6667, 0.2327], ["N", 0.8333, 1.0, 0.2327], ["N", 0.6667, 0.1667, 0.2327], ["N", 0.8333, 0.5, 0.2327], ["N", 0.0, 0.8333, 0.2327], ["N", 1.0, 0.3333, 0.2327], ["H", 0.3333, 1.0, 0.2542], ["H", 0.1667, 0.1667, 0.2542], ["H", 0.3333, 0.5, 0.2542], ["H", 0.5, 0.8333, 0.2542], ["H", 0.6667, 0.6667, 0.2542], ["H", 0.6667, 0.1667, 0.2542], ["H", 0.8333, 0.5, 0.2542], ["H", 0.0, 0.8333, 0.2542], ["H", 1.0, 0.3333, 0.2542], ["O", 0.8281, 0.6743, 0.6292], ["O", 0.6405, 0.8023, 0.9611], ["Ta", 0.5399, 0.7083, 0.7886], ["O", 0.8797, 0.3845, 0.8437], ["Ta", 0.3348, 0.5019, 0.6556], ["O", 0.2639, 0.6811, 0.7676], ["Ta", 0.2881, 0.8645, 0.7444], ["O", 0.7955, 0.7753, 0.9086], ["O", 0.0182, 0.4483, 0.7507], ["La", 0.0142, 0.5933, 0.8686], ["Ta", 0.0283, 0.1943, 0.941], ["Ta", 0.1651, 0.1628, 0.6552], ["O", 0.1815, 0.8489, 0.9623], ["O", 0.9479, 0.5908, 0.7898], ["O", 0.1435, 0.4763, 0.8503], ["O", 0.635, 0.8629, 0.6311], ["O", 0.5609, 0.9744, 0.864], ["Ta", 0.8579, 0.6967, 0.7964], ["O", 0.0979, 0.7373, 0.7324], ["O", 0.5251, 0.5643, 0.9115], ["O", 0.8306, 0.6952, 0.9595], ["O", 0.3481, 0.5448, 0.8021], ["O", 0.308, 0.274, 0.8745], ["O", 0.9881, 0.3094, 0.9166], ["Ta", 0.1283, 0.1234, 0.8691], ["O", 0.332, 0.3519, 0.6748], ["O", 0.2735, 0.8185, 0.6782], ["O", 0.6863, 0.2033, 0.9181], ["O", 0.4443, 0.6484, 0.6848], ["O", 0.1778, 0.518, 0.6747], ["O", 0.8937, 0.7055, 0.8374], ["O", 0.476, 0.5347, 0.6299], ["O", 0.8066, 0.467, 0.7241], ["O", 0.3919, 0.0271, 0.9129], ["La", 0.0315, 0.8711, 0.9292], ["O", 0.686, 0.5814, 0.8701], ["O", 0.0262, 0.2101, 0.8634], ["La", 0.2794, 0.2286, 0.7206], ["O", 0.7899, 0.1527, 0.6336], ["O", 0.2863, 0.6307, 0.6298], ["O", 0.4417, 0.8197, 0.9109], ["O", 0.5221, 0.3267, 0.9113], ["O", 0.6936, 0.5174, 0.6799], ["O", 0.979, 0.613, 0.6765], ["Ta", 0.6528, 0.9742, 0.8282], ["O", 0.4789, 0.9845, 0.6269], ["O", 0.5176, 0.4214, 0.73], ["Ta", 0.3859, 0.8995, 0.8821], ["O", 0.0736, 0.3594, 0.7991], ["O", 0.9979, 0.022, 0.9616], ["O", 0.693, 0.7281, 0.7135], ["O", 0.3744, 0.1816, 0.8047], ["O", 0.6831, 0.3183, 0.9613], ["O", 0.4436, 0.8555, 0.7287], ["O", 0.9703, 0.4765, 0.9626], ["O", 0.389, 0.1813, 0.9626], ["O", 0.7337, 0.8679, 0.8509], ["Ta", 0.5202, 0.1901, 0.9357], ["O", 0.4778, 0.7795, 0.8234], ["O", 0.0884, 0.1125, 0.9113], ["Ta", 0.4731, 0.163, 0.8336], ["O", 0.5497, 0.5138, 0.9646], ["O", 0.5563, 0.3274, 0.8533], ["Ta", 0.552, 0.7815, 0.7104], ["O", 0.5179, 0.0698, 0.6734], ["Ta", 0.9793, 0.3022, 0.8332], ["Ta", 0.9524, 0.5736, 0.7481], ["O", 0.012, 0.91, 0.876], ["Ta", 0.5043, 0.4353, 0.8824], ["Ta", 0.6562, 0.6663, 0.9416], ["O", 0.2472, 0.0652, 0.6786], ["O", 0.3196, 0.1325, 0.6304], ["Ta", 0.3302, 0.6038, 0.8404], ["O", 0.9803, 0.8809, 0.7909], ["O", 0.662, 0.6479, 0.8011], ["Ta", 0.819, 0.5328, 0.6504], ["O", 0.8365, 0.1182, 0.8243], ["O", 0.26, 0.4192, 0.7437], ["O", 0.8673, 0.1818, 0.9612], ["O", 0.2798, 0.7349, 0.8587], ["O", 0.1324, 0.0789, 0.8304], ["O", 0.5216, 0.6929, 0.7511], ["O", 0.4802, 0.9938, 0.9608], ["Ta", 0.6368, 0.0084, 0.6512], ["O", 0.3244, 0.0324, 0.7319], ["O", 0.1907, 0.7842, 0.9079], ["Ta", 0.1479, 0.6521, 0.6573], ["Ta", 0.8574, 0.3578, 0.9332], ["O", 0.3181, 0.6898, 0.9627], ["Ta", 0.1901, 0.4874, 0.7687], ["Ta", 0.3281, 0.8325, 0.9413], ["O", 0.5863, 0.0997, 0.8166], ["Ta", 0.8135, 0.7756, 0.8677], ["O", 0.2477, 0.9148, 0.7819], ["O", 0.6594, 0.939, 0.6878], ["O", 0.9901, 0.536, 0.6292], ["O", 0.7009, 0.3685, 0.6307], ["O", 0.1736, 0.3221, 0.9622], ["O", 0.8902, 0.5009, 0.9079], ["Ta", 0.3397, 0.9919, 0.6566], ["O", 0.1884, 0.3308, 0.6319], ["O", 0.0791, 0.1576, 0.6878], ["O", 0.3414, 0.0244, 0.8569], ["O", 0.4269, 0.5457, 0.861], ["Ta", 0.6857, 0.553, 0.7186], ["O", 0.1925, 0.8311, 0.631], ["O", 0.1643, 0.1364, 0.7656], ["Ta", 0.1796, 0.0371, 0.7931], ["O", 0.6663, 0.9031, 0.7911], ["O", 0.8096, 0.646, 0.7557], ["O", 0.0229, 0.0335, 0.6316]]}, "structure_after_r2scan": {"lattice_angstrom": [[9.567, 5.524, 0.0], [-9.567, 5.524, 0.0], [0.0, 0.0, 47.396]], "sites_fractional": [["Ga", 0.9989, 0.5034, 0.5906], ["Ga", 0.1686, 0.8336, 0.5922], ["Ga", 0.0016, 0.0031, 0.5931], ["Ga", 0.168, 0.3332, 0.5922], ["Ga", 0.3288, 0.6641, 0.5914], ["Ga", 0.3332, 0.1641, 0.5919], ["Ga", 0.4982, 0.5042, 0.5921], ["Ga", 0.6622, 0.8347, 0.593], ["Ga", 0.4957, 0.9968, 0.5882], ["Ga", 0.6684, 0.3356, 0.5919], ["Ga", 0.8325, 0.6698, 0.5902], ["Ga", 0.8296, 0.1662, 0.5937], ["N", 0.1654, 0.6676, 0.5774], ["N", 0.3307, 0.9994, 0.577], ["N", 0.1679, 0.1679, 0.5783], ["N", 0.3302, 0.4989, 0.5776], ["N", 0.4959, 0.8288, 0.5775], ["N", 0.5, 0.3357, 0.5797], ["N", 0.6654, 0.6707, 0.5787], ["N", 0.8329, 0.0012, 0.5797], ["N", 0.666, 0.1676, 0.5783], ["N", 0.8323, 0.5024, 0.5772], ["N", 0.0022, 0.8368, 0.5792], ["N", 0.9981, 0.3325, 0.5802], ["Ga", 0.167, 0.6673, 0.5369], ["Ga", 0.3323, 0.9998, 0.5366], ["Ga", 0.1669, 0.1669, 0.5375], ["Ga", 0.3327, 0.4997, 0.5371], ["Ga", 0.4994, 0.8317, 0.5368], ["Ga", 0.4999, 0.3337, 0.5379], ["Ga", 0.6661, 0.6675, 0.5374], ["Ga", 0.8334, 0.0002, 0.5381], ["Ga", 0.6675, 0.1676, 0.5372], ["Ga", 0.8332, 0.5003, 0.5367], ["Ga", 0.001, 0.8345, 0.5377], ["Ga", 0.9998, 0.3328, 0.538], ["N", 0.0, 0.5, 0.5237], ["N", 0.1667, 0.8333, 0.5237], ["N", 0.0, 0.0, 0.5237], ["N", 0.1667, 0.3333, 0.5237], ["N", 0.3333, 0.6667, 0.5237], ["N", 0.3333, 0.1667, 0.5237], ["N", 0.5, 0.5, 0.5237], ["N", 0.6667, 0.8333, 0.5237], ["N", 0.5, 0.0, 0.5237], ["N", 0.6667, 0.3333, 0.5237], ["N", 0.8333, 0.6667, 0.5237], ["N", 0.8333, 0.1667, 0.5237], ["Ga", 0.0, 0.5, 0.4824], ["Ga", 0.1667, 0.8333, 0.4824], ["Ga", 0.0, 0.0, 0.4824], ["Ga", 0.1667, 0.3333, 0.4824], ["Ga", 0.3333, 0.6667, 0.4824], ["Ga", 0.3333, 0.1667, 0.4824], ["Ga", 0.5, 0.5, 0.4824], ["Ga", 0.6667, 0.8333, 0.4824], ["Ga", 0.5, 0.0, 0.4824], ["Ga", 0.6667, 0.3333, 0.4824], ["Ga", 0.8333, 0.6667, 0.4824], ["Ga", 0.8333, 0.1667, 0.4824], ["N", 0.1667, 0.6667, 0.4689], ["N", 0.3333, 1.0, 0.4689], ["N", 0.1667, 0.1667, 0.4689], ["N", 0.3333, 0.5, 0.4689], ["N", 0.5, 0.8333, 0.4689], ["N", 0.5, 0.3333, 0.4689], ["N", 0.6667, 0.6667, 0.4689], ["N", 0.8333, 1.0, 0.4689], ["N", 0.6667, 0.1667, 0.4689], ["N", 0.8333, 0.5, 0.4689], ["N", 0.0, 0.8333, 0.4689], ["N", 1.0, 0.3333, 0.4689], ["Ga", 0.1667, 0.6667, 0.4276], ["Ga", 0.3333, 1.0, 0.4276], ["Ga", 0.1667, 0.1667, 0.4276], ["Ga", 0.3333, 0.5, 0.4276], ["Ga", 0.5, 0.8333, 0.4276], ["Ga", 0.5, 0.3333, 0.4276], ["Ga", 0.6667, 0.6667, 0.4276], ["Ga", 0.8333, 1.0, 0.4276], ["Ga", 0.6667, 0.1667, 0.4276], ["Ga", 0.8333, 0.5, 0.4276], ["Ga", 0.0, 0.8333, 0.4276], ["Ga", 1.0, 0.3333, 0.4276], ["N", 0.0, 0.5, 0.4141], ["N", 0.1667, 0.8333, 0.4141], ["N", 0.0, 0.0, 0.4141], ["N", 0.1667, 0.3333, 0.4141], ["N", 0.3333, 0.6667, 0.4141], ["N", 0.3333, 0.1667, 0.4141], ["N", 0.5, 0.5, 0.4141], ["N", 0.6667, 0.8333, 0.4141], ["N", 0.5, 0.0, 0.4141], ["N", 0.6667, 0.3333, 0.4141], ["N", 0.8333, 0.6667, 0.4141], ["N", 0.8333, 0.1667, 0.4141], ["Ga", 0.0, 0.5, 0.3728], ["Ga", 0.1667, 0.8333, 0.3728], ["Ga", 0.0, 0.0, 0.3728], ["Ga", 0.1667, 0.3333, 0.3728], ["Ga", 0.3333, 0.6667, 0.3728], ["Ga", 0.3333, 0.1667, 0.3728], ["Ga", 0.5, 0.5, 0.3728], ["Ga", 0.6667, 0.8333, 0.3728], ["Ga", 0.5, 0.0, 0.3728], ["Ga", 0.6667, 0.3333, 0.3728], ["Ga", 0.8333, 0.6667, 0.3728], ["Ga", 0.8333, 0.1667, 0.3728], ["N", 0.1667, 0.6667, 0.3593], ["N", 0.3333, 1.0, 0.3593], ["N", 0.1667, 0.1667, 0.3593], ["N", 0.3333, 0.5, 0.3593], ["N", 0.5, 0.8333, 0.3593], ["N", 0.5, 0.3333, 0.3593], ["N", 0.6667, 0.6667, 0.3593], ["N", 0.8333, 1.0, 0.3593], ["N", 0.6667, 0.1667, 0.3593], ["N", 0.8333, 0.5, 0.3593], ["N", 0.0, 0.8333, 0.3593], ["N", 1.0, 0.3333, 0.3593], ["H", 0.3333, 1.0, 0.3378], ["H", 0.1667, 0.1667, 0.3378], ["H", 0.3333, 0.5, 0.3378], ["H", 0.5, 0.8333, 0.3378], ["H", 0.6667, 0.6667, 0.3378], ["H", 0.6667, 0.1667, 0.3378], ["H", 0.8333, 0.5, 0.3378], ["H", 0.0, 0.8333, 0.3378], ["H", 1.0, 0.3333, 0.3378], ["Ga", 0.998, 0.4969, 0.9989], ["Ga", 0.1689, 0.8334, 0.0012], ["Ga", 0.0, 0.0011, 0.0006], ["Ga", 0.1702, 0.3333, 0.0008], ["Ga", 0.3327, 0.6661, 0.0009], ["Ga", 0.3397, 0.1672, 0.0002], ["Ga", 0.5043, 0.4983, 0.0024], ["Ga", 0.6641, 0.831, 0.0004], ["Ga", 0.5011, 0.9999, 0.0012], ["Ga", 0.6694, 0.3342, 0.9994], ["Ga", 0.8326, 0.667, 0.9994], ["Ga", 0.8368, 0.1668, 0.9994], ["N", 0.1638, 0.6633, 0.0135], ["N", 0.3347, 0.9989, 0.0145], ["N", 0.1708, 0.1659, 0.0134], ["N", 0.336, 0.5007, 0.0132], ["N", 0.4998, 0.8327, 0.0139], ["N", 0.5043, 0.3324, 0.0147], ["N", 0.6698, 0.6691, 0.0147], ["N", 0.8316, 0.9982, 0.0133], ["N", 0.6699, 0.1662, 0.0131], ["N", 0.8339, 0.502, 0.013], ["N", 0.0008, 0.8337, 0.0128], ["N", 0.003, 0.3331, 0.0136], ["Ga", 0.1656, 0.6657, 0.0547], ["Ga", 0.3336, 0.0001, 0.0551], ["Ga", 0.1677, 0.1666, 0.0547], ["Ga", 0.3335, 0.5001, 0.0548], ["Ga", 0.5003, 0.8335, 0.055], ["Ga", 0.5009, 0.3328, 0.0552], ["Ga", 0.6678, 0.6675, 0.0552], ["Ga", 0.8327, 0.9999, 0.0546], ["Ga", 0.6674, 0.1669, 0.0545], ["Ga", 0.8333, 0.5004, 0.0543], ["Ga", 0.9997, 0.8331, 0.0545], ["Ga", 0.0002, 0.3335, 0.0546], ["N", 0.0, 0.5, 0.0683], ["N", 0.1667, 0.8333, 0.0683], ["N", 0.0, 0.0, 0.0683], ["N", 0.1667, 0.3333, 0.0683], ["N", 0.3333, 0.6667, 0.0683], ["N", 0.3333, 0.1667, 0.0683], ["N", 0.5, 0.5, 0.0683], ["N", 0.6667, 0.8333, 0.0683], ["N", 0.5, 0.0, 0.0683], ["N", 0.6667, 0.3333, 0.0683], ["N", 0.8333, 0.6667, 0.0683], ["N", 0.8333, 0.1667, 0.0683], ["Ga", 0.0, 0.5, 0.1096], ["Ga", 0.1667, 0.8333, 0.1096], ["Ga", 0.0, 0.0, 0.1096], ["Ga", 0.1667, 0.3333, 0.1096], ["Ga", 0.3333, 0.6667, 0.1096], ["Ga", 0.3333, 0.1667, 0.1096], ["Ga", 0.5, 0.5, 0.1096], ["Ga", 0.6667, 0.8333, 0.1096], ["Ga", 0.5, 0.0, 0.1096], ["Ga", 0.6667, 0.3333, 0.1096], ["Ga", 0.8333, 0.6667, 0.1096], ["Ga", 0.8333, 0.1667, 0.1096], ["N", 0.1667, 0.6667, 0.1231], ["N", 0.3333, 1.0, 0.1231], ["N", 0.1667, 0.1667, 0.1231], ["N", 0.3333, 0.5, 0.1231], ["N", 0.5, 0.8333, 0.1231], ["N", 0.5, 0.3333, 0.1231], ["N", 0.6667, 0.6667, 0.1231], ["N", 0.8333, 1.0, 0.1231], ["N", 0.6667, 0.1667, 0.1231], ["N", 0.8333, 0.5, 0.1231], ["N", 0.0, 0.8333, 0.1231], ["N", 1.0, 0.3333, 0.1231], ["Ga", 0.1667, 0.6667, 0.1644], ["Ga", 0.3333, 1.0, 0.1644], ["Ga", 0.1667, 0.1667, 0.1644], ["Ga", 0.3333, 0.5, 0.1644], ["Ga", 0.5, 0.8333, 0.1644], ["Ga", 0.5, 0.3333, 0.1644], ["Ga", 0.6667, 0.6667, 0.1644], ["Ga", 0.8333, 1.0, 0.1644], ["Ga", 0.6667, 0.1667, 0.1644], ["Ga", 0.8333, 0.5, 0.1644], ["Ga", 0.0, 0.8333, 0.1644], ["Ga", 1.0, 0.3333, 0.1644], ["N", 0.0, 0.5, 0.1779], ["N", 0.1667, 0.8333, 0.1779], ["N", 0.0, 0.0, 0.1779], ["N", 0.1667, 0.3333, 0.1779], ["N", 0.3333, 0.6667, 0.1779], ["N", 0.3333, 0.1667, 0.1779], ["N", 0.5, 0.5, 0.1779], ["N", 0.6667, 0.8333, 0.1779], ["N", 0.5, 0.0, 0.1779], ["N", 0.6667, 0.3333, 0.1779], ["N", 0.8333, 0.6667, 0.1779], ["N", 0.8333, 0.1667, 0.1779], ["Ga", 0.0, 0.5, 0.2192], ["Ga", 0.1667, 0.8333, 0.2192], ["Ga", 0.0, 0.0, 0.2192], ["Ga", 0.1667, 0.3333, 0.2192], ["Ga", 0.3333, 0.6667, 0.2192], ["Ga", 0.3333, 0.1667, 0.2192], ["Ga", 0.5, 0.5, 0.2192], ["Ga", 0.6667, 0.8333, 0.2192], ["Ga", 0.5, 0.0, 0.2192], ["Ga", 0.6667, 0.3333, 0.2192], ["Ga", 0.8333, 0.6667, 0.2192], ["Ga", 0.8333, 0.1667, 0.2192], ["N", 0.1667, 0.6667, 0.2327], ["N", 0.3333, 1.0, 0.2327], ["N", 0.1667, 0.1667, 0.2327], ["N", 0.3333, 0.5, 0.2327], ["N", 0.5, 0.8333, 0.2327], ["N", 0.5, 0.3333, 0.2327], ["N", 0.6667, 0.6667, 0.2327], ["N", 0.8333, 1.0, 0.2327], ["N", 0.6667, 0.1667, 0.2327], ["N", 0.8333, 0.5, 0.2327], ["N", 0.0, 0.8333, 0.2327], ["N", 1.0, 0.3333, 0.2327], ["H", 0.3333, 1.0, 0.2542], ["H", 0.1667, 0.1667, 0.2542], ["H", 0.3333, 0.5, 0.2542], ["H", 0.5, 0.8333, 0.2542], ["H", 0.6667, 0.6667, 0.2542], ["H", 0.6667, 0.1667, 0.2542], ["H", 0.8333, 0.5, 0.2542], ["H", 0.0, 0.8333, 0.2542], ["H", 1.0, 0.3333, 0.2542], ["O", 0.826, 0.6673, 0.6293], ["O", 0.6382, 0.7989, 0.9613], ["Ta", 0.5043, 0.706, 0.7848], ["O", 0.8587, 0.3251, 0.842], ["Ta", 0.3373, 0.4998, 0.6552], ["O", 0.3085, 0.6674, 0.7719], ["Ta", 0.2984, 0.8574, 0.7447], ["O", 0.7846, 0.7646, 0.9092], ["O", 0.0298, 0.4564, 0.7583], ["La", 0.9591, 0.5404, 0.8602], ["Ta", 0.0305, 0.1863, 0.9404], ["Ta", 0.1683, 0.1603, 0.655], ["O", 0.1814, 0.8421, 0.9619], ["O", 0.9171, 0.5778, 0.793], ["O", 0.1233, 0.4588, 0.8426], ["O", 0.6396, 0.8643, 0.6306], ["O", 0.5079, 0.9794, 0.8592], ["Ta", 0.8403, 0.7022, 0.7956], ["O", 0.1065, 0.7219, 0.7363], ["O", 0.5213, 0.5567, 0.9123], ["O", 0.8255, 0.6868, 0.9598], ["O", 0.3446, 0.5193, 0.8051], ["O", 0.3113, 0.2656, 0.874], ["O", 0.983, 0.2928, 0.9154], ["Ta", 0.14, 0.1018, 0.869], ["O", 0.333, 0.3488, 0.6745], ["O", 0.2798, 0.8171, 0.6779], ["O", 0.6807, 0.1907, 0.9183], ["O", 0.4512, 0.6499, 0.683], ["O", 0.1803, 0.5148, 0.6742], ["O", 0.8742, 0.7081, 0.8362], ["O", 0.478, 0.5325, 0.6294], ["O", 0.8144, 0.4604, 0.7262], ["O", 0.3846, 0.0195, 0.915], ["La", 0.0214, 0.8601, 0.9293], ["O", 0.6753, 0.5727, 0.869], ["O", 0.0324, 0.189, 0.8629], ["La", 0.2842, 0.2182, 0.7198], ["O", 0.7953, 0.1537, 0.633], ["O", 0.2891, 0.6282, 0.6295], ["O", 0.4187, 0.8097, 0.9079], ["O", 0.5195, 0.3212, 0.9126], ["O", 0.6992, 0.4997, 0.6803], ["O", 0.9849, 0.6146, 0.6761], ["Ta", 0.6302, 0.9634, 0.8272], ["O", 0.4836, 0.9848, 0.6268], ["O", 0.5208, 0.416, 0.7289], ["Ta", 0.3289, 0.8717, 0.882], ["O", 0.073, 0.3036, 0.7975], ["O", 0.9948, 0.015, 0.9616], ["O", 0.7018, 0.7187, 0.7088], ["O", 0.3762, 0.1485, 0.8112], ["O", 0.6838, 0.3134, 0.961], ["O", 0.4479, 0.8438, 0.728], ["O", 0.9702, 0.4709, 0.961], ["O", 0.3871, 0.175, 0.9632], ["O", 0.7101, 0.8627, 0.8547], ["Ta", 0.517, 0.183, 0.9361], ["O", 0.4679, 0.7634, 0.8269], ["O", 0.0946, 0.1041, 0.9113], ["Ta", 0.4761, 0.1377, 0.8411], ["O", 0.5415, 0.5058, 0.9649], ["O", 0.5603, 0.3101, 0.8572], ["Ta", 0.5652, 0.779, 0.7087], ["O", 0.5236, 0.0698, 0.6733], ["Ta", 0.974, 0.2561, 0.8319], ["Ta", 0.9487, 0.568, 0.7521], ["O", 0.9983, 0.8956, 0.8764], ["Ta", 0.4986, 0.4276, 0.8836], ["Ta", 0.6507, 0.6595, 0.9426], ["O", 0.2529, 0.0643, 0.6784], ["O", 0.3217, 0.1312, 0.6303], ["Ta", 0.3178, 0.5886, 0.8416], ["O", 0.9889, 0.876, 0.7884], ["O", 0.6541, 0.6736, 0.7987], ["Ta", 0.824, 0.5276, 0.6499], ["O", 0.8253, 0.0759, 0.8221], ["O", 0.2526, 0.3985, 0.7451], ["O", 0.868, 0.1764, 0.9606], ["O", 0.2454, 0.7119, 0.8574], ["O", 0.1245, 0.0647, 0.8294], ["O", 0.5443, 0.6955, 0.7481], ["O", 0.4846, 0.9889, 0.9616], ["Ta", 0.6438, 0.0101, 0.651], ["O", 0.3238, 0.0158, 0.7303], ["O", 0.1723, 0.7821, 0.9078], ["Ta", 0.1523, 0.6511, 0.6572], ["Ta", 0.8548, 0.3437, 0.9325], ["O", 0.3256, 0.69, 0.9624], ["Ta", 0.1915, 0.459, 0.7728], ["Ta", 0.3342, 0.8346, 0.9419], ["O", 0.6032, 0.1143, 0.8167], ["Ta", 0.7979, 0.7717, 0.8683], ["O", 0.2622, 0.9019, 0.7825], ["O", 0.6703, 0.942, 0.6874], ["O", 0.9944, 0.5343, 0.6288], ["O", 0.7055, 0.3645, 0.6299], ["O", 0.1734, 0.3175, 0.9615], ["O", 0.8819, 0.4756, 0.9045], ["Ta", 0.3454, 0.9903, 0.6566], ["O", 0.1906, 0.328, 0.6315], ["O", 0.0826, 0.1506, 0.6879], ["O", 0.2966, 0.0163, 0.8626], ["O", 0.4016, 0.526, 0.8649], ["Ta", 0.6918, 0.5456, 0.7183], ["O", 0.1976, 0.8298, 0.6307], ["O", 0.1974, 0.1349, 0.7669], ["Ta", 0.19, 0.0242, 0.7944], ["O", 0.6088, 0.9036, 0.7883], ["O", 0.8111, 0.6479, 0.7545], ["O", 0.0261, 0.032, 0.6314]]}, "definitions": "The barrier for holes is the channel's valence edge less the insulator's, and that for electrons is the insulator's conduction edge less the channel's. By our own rule, the glass's valence edge passes over one filled level for every 20 anions, which in oxides usually puts it 0.2 to 0.7 eV under the highest, and with nitrogen can put it further. Its conduction edge passes over up to as many empty levels that are spread over fewer than ten atoms.", "run_times": ["r²SCAN and HSE06 on the channel's crystal (4 atoms): 11 s on 16 vCPUs (Intel Xeon).", "melt, quench and vibrations of the glass with PET-MAD, 6 runs (102 atoms): 1,970 to 2,643 s each on 4 vCPUs (AMD EPYC).", "r²SCAN relaxation of the glass in the DFT code, 6 runs (102 atoms): 142 to 890 s each on 16 vCPUs (AMD EPYC, Intel Xeon).", "levels of the glass in the DFT code, once with HSE06 and twice with dielectric-dependent PBE0, 6 runs (102 atoms): 246 to 553 s each on 16 vCPUs (AMD EPYC).", "melt and quench of the insulator on the channel with PET-MAD, 10 runs (279 atoms): 1,236 to 3,667 s each on 16 vCPUs (AMD EPYC).", "r²SCAN relaxation of the stack in the DFT code, 10 runs (369 atoms): 382 to 1,884 s each on 16 vCPUs (AMD EPYC, Intel Xeon)."]}